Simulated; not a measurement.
{"formula": "Fe2SeS", "space_group": "P4mm", "property": "refractive index and optical absorption", "method": {"name": "r²SCAN+rVV10 by independent particles, moved to HSE06's gap, without excitons, local fields, phonons or spin–orbit coupling", "program": "The DFT code for HSE06 without symmetry, with its own PAW data, and the DFT code for the rest", "known_error": "We have no test on magnets, and in our tests on 54 other crystals with direct gaps over 1.2 eV, it missed the refractive index measured below the gap by 3% on average."}, "notes": ["HSE06 can open a false gap in a magnetic chalcogenide, pnictide or intermetallic compound of V, Cr, Fe, Co or Ni that is really a metal, or make a real gap far too wide: in one of our tests three times the measured one.", "The onsets share the error of HSE06's gap. In our tests on 44 magnetic insulators of 3d metals, HSE06 missed the measured gap, mostly an edge of absorption, by 0.7 eV on average, and was usually too wide.", "The remaining notes are on the crystal's structure and ground state.", "In square sheets of Fe in tetrahedra, r²SCAN gives moments that are too large, and often a gap. Real crystals with such sheets are mostly metals, with smaller moments or, as in FeSe and LiFeAs, no magnetic order.", "r²SCAN+rVV10 can choose the wrong magnetic order, or give one to a crystal that really has none."], "caution": "Some of these results are doubtful; see the notes after them.", "values": {"refractive_index_at_long_wavelengths": 2.84, "electronic_permittivity": 8.21, "refractive_index_at_589_nm": 3.3, "refractive_index_at_589_nm_by_polarisation": {"across c": 3.71, "along c": 2.52}, "birefringence_at_long_wavelengths": 0.832, "birefringence_at_589_nm": 1.445, "abbe_number": null, "onset_of_direct_absorption_at_1_per_μm_eV": 2.17, "onset_above_band_gap_eV": 0.13, "onset_of_direct_absorption_at_10_per_μm_eV": 2.9, "direct_absorption_at_589_nm_per_μm": 0, "efficiency_of_an_ideal_solar_cell_0.5_μm_thick_by_direct_absorption_percent": 17.6}, "structure": {"cell": {"a": 3.865, "c": 5.262}, "sites": [["Fe", "2c", 0.5, 0, 0], ["Se", "1a", 0, 0, 0.277], ["S", "1b", 0.5, 0.5, 0.7658]], "relaxed_in": "r²SCAN+rVV10", "starting_structure": "a calculated one from the Open Quantum Materials Database"}, "ground_state": {"method": "r²SCAN+rVV10", "program": "dft", "energy_above_hull_meV_per_atom": 0, "magnetic_order": "antiferromagnetic"}, "notes_on_the_results": {"notes": ["Every transition is moved up by 1.47 eV, which makes the least direct gap 2.17 eV, as in HSE06. The band gap in HSE06 is 2.04 eV, and without phonons nothing is absorbed between the two. The spectrum's run in the DFT code moved the transitions up by 1.07 eV, and our own script moved them from there to HSE06's direct gap, keeping their dipoles and finding the change in ε₁ by the Kramers–Kronig relation.", "Those HSE06 gaps are of the lowest state from five starts without symmetry, on the same structure, which wasn't relaxed in that state. The spectrum's shape is still that of r²SCAN+rVV10's own state, whose orbitals may be filled another way, so it's less sure than usual, above all near the edge.", "The transition across r²SCAN+rVV10's least direct gap is weak: its Kane energy 2|p|²/m is 0.09 eV, as a mean over polarisations (0.13 across c and 0.00 along c). No transition at that point up to 3.0 eV higher has a mean Kane energy of 1 eV.", "Some polarisation reaches 1 per μm at 2.17 eV, and at 2.55 eV all of them do, a spread of 0.39 eV. By axis, it is first reached at 2.17 eV across c and 2.55 eV along c.", "Up to 9 eV, the mean ε₂, smoothed, has peaks of 14 at 3.3 eV, 14 at 3.8 eV, 7.0 at 4.9 eV and 5.6 at 8.1 eV.", "The mean index rises by 0.3553 from 656 to 486 nm, for an Abbe number of 6.5, which doesn't count, since the crystal absorbs at or near those wavelengths.", "The mean indices, the absorption, its onsets and the efficiency are from n and k averaged over the three principal polarisations, whose permittivities are the eigenvalues of the complex tensor. The electronic permittivity is the mean of those eigenvalues in the static limit, and so needn't be the mean index squared. At 589 nm the three polarisations have indices of 2.52, 3.43 and 3.96. The calculated state has less symmetry than the space group, so the principal polarisations aren't those that the space group singles out, and this spectrum is that of one domain. A figure across c is from ε averaged over that plane.", "Sunlight (AM1.5G) offers 13.8 mA/cm² above the band gap of 2.04 eV, of which a film 500 nm thick on a mirror, with no reflection at its front, absorbs 11.0 by direct transitions. With only the radiative loss of a perfect absorber with that gap, a film's efficiency would be 17.6%. That is as uncertain as the absorption near the edge.", "The shift exceeds the gap that it corrects, so the strength of the absorption near the edge is uncertain. Where that absorption is strong, the index is uncertain too, even at long wavelengths. In a magnet one shift for all transitions is crude, and those within an ion's own shell, which colour many such crystals, are missing. Its magnetic order, with its orbitals, has less symmetry than the given structure, and so adds to any difference between polarisations. Domains, or warmth, would average that part out. Local fields would lower the index and the absorption most for light polarised perpendicular to its layers. In our tests on four layered semiconductors, that index less the one within the layers was 0.2 to 0.6 too high, so a large birefringence may be half the real one, and a small one many times too small or of the wrong sign.", "The order of its spins splits polarisations that the given structure makes alike, so the spread of the onsets is unsure, and the birefringence may owe something to that order.", "The remaining notes are on the crystal's structure and ground state.", "In its magnetic order, a distortion strains the crystal by up to 2.3%, which is averaged out in the structure that is given."]}, "run_times": {"this_property": ["HSE06 single point with band energies (8 atoms, 48 k-points, bands at 6 k-points, spin-polarised): 47 s on 16 vCPUs (AMD EPYC).", "HSE06 single point with band energies (8 atoms, 48 k-points, spin-polarised, from the usual start, bands at 6 k-points): 34 s on 16 vCPUs (Intel Xeon).", "HSE06 search for a lower state (8 atoms, 48 k-points, spin-polarised, without symmetry, with all 5 starts and their SCFs on moved atoms, bands at 10 k-points): 11 min on 16 vCPUs (Intel Xeon).", "r²SCAN+rVV10 single point with independent-particle optics, 2 runs (8 atoms, 245 k-points, spin-polarised): 1.9 min (1 k-point for the optics, 32 empty bands) and 17 min (51 empty bands) on 4 vCPUs (AMD EPYC).", "Together these used 4.6 vCPU-hours.", "Of these, the runs added for an absorption spectrum (methods run: r²SCAN+rVV10) used 74 vCPU-minutes.", "A calculation may also rest on runs that weren't added for it."]}}